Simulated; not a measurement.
{"formula": "Rh2HfSn", "space_group": "I4/mmm", "property": "relaxed structure and formation energy", "method": {"name": "r²SCAN", "program": "dft", "known_error": "On alloys and other crystals with few anions or none in our tests, it missed measured formation enthalpies by 0.05 eV per atom and volumes by 1.5% on average. Its competing phases and elements may have used one too. Put on one zero, their energies agreed within 0.13 meV per atom in nine of ten, but about one magnetic run in fifty ended in another state."}, "notes": ["A learned potential took the relaxation's first steps, and DFT finished it. No distortion of lower symmetry was looked for, except any that an order of spins or orbitals brings, so the crystal may be unstable against one.", "The values with spin–orbit coupling rest on a further run, with no atom moved. All the others leave it out.", "The hull is built from a list of measured and predicted phases of these elements, in the same method. Most of those were relaxed by a learned potential and then loosely by DFT, which in a few left the potential's cell as it was.", "In our tests the cohesive energies of 22 transition metals missed by 0.4 eV per atom on average, and a compound carries its elements' errors in proportion.", "The states at the Fermi level are averaged over about 0.1 eV.", "The formation energy is relative to fcc Rh, hcp Hf and grey Sn.", "r²SCAN puts grey tin, the reference for Sn, about 0.1 eV per atom too far below white tin, the metal (against the real difference in Mehl et al., arXiv:2010.07168). So a metal's formation energy can be about 0.1 eV too high for each Sn atom, as our fit to measured intermetallics also finds, with a wide scatter. That changes its energy above the hull only where elemental Sn is a competing phase."], "structure": {"cell": {"a": 4.247, "c": 7.399}, "sites": [["Rh", "4d", 0, 0.5, 0.25], ["Hf", "2a", 0, 0, 0], ["Sn", "2b", 0, 0, 0.5]], "relaxed_in": "r²SCAN", "before_relaxation": {"source": "a calculated one from the Open Quantum Materials Database", "space_group": "I4/mmm", "cell": {"a": 4.269, "c": 7.453}, "sites": [["Rh", "4d", 0, 0.5, 0.25], ["Hf", "2a", 0, 0, 0], ["Sn", "2b", 0, 0, 0.5]]}}, "values": {"formation_energy_eV_per_atom": -0.838, "energy_above_hull_meV_per_atom": 3, "cohesive_energy_eV_per_atom": 5.96, "band_gap_eV": 0.0, "states_at_fermi_level_per_eV_per_atom": 0.3, "unenhanced_sommerfeld_coefficient_mJ_per_K2_per_mol_of_atoms": 0.7, "density_g_per_cm3": 12.52, "volume_Å3_per_atom": 16.68, "magnetic_order": "none", "formation_energy_with_spin_orbit_eV_per_atom": -0.838, "band_gap_with_spin_orbit_eV": 0.0, "states_at_fermi_level_with_spin_orbit_per_eV_per_atom": 0.29, "dimensions_of_bonding": 3, "is_polar": false, "nearest_neighbours_Å": {"Rh–Hf": 2.82, "Rh–Sn": 2.82}, "neighbours": {"Rh": "4 Hf at 2.82 Å, 4 Sn at 2.82 Å and 4 Rh at 3.00 Å [cuboctahedron]", "Hf": "8 Rh at 2.82 Å and 4 Sn at 3.00 Å [cuboctahedron]", "Sn": "8 Rh at 2.82 Å and 4 Hf at 3.00 Å [cuboctahedron]"}, "lowest_mixture_of_other_formulas": [{"formula": "Hf2Rh3Sn2", "space_group": "R3m", "share_of_atoms": 0.525, "formation_energy_eV_per_atom": -0.844, "structure_is_by_analogy": true}, {"formula": "Hf2Rh5Sn", "space_group": "Pbam", "share_of_atoms": 0.4, "formation_energy_eV_per_atom": -0.919, "structure_is_from": "Alexandria"}, {"formula": "RhSn2", "space_group": "Fm-3m", "share_of_atoms": 0.075, "formation_energy_eV_per_atom": -0.407, "structure_is_by_analogy": true}], "energy_above_that_mixture_meV_per_atom": 3}, "notes_on_the_results": {"notes": ["Another structure of this formula, one from the Materials Project in space group Fm-3m, lies 36 meV per atom above the crystal.", "The relaxed crystal is itself among the listed phases, one from OQMD.", "No lower state came from starting with parallel spins.", "It has no gap, as the valence and conduction bands overlap, by at least 0.56 eV.", "With spin–orbit coupling it has no gap, as the valence and conduction bands overlap by at least 0.50 eV. Without it there is none, as they overlap by at least 0.56 eV. The two overlaps come from different k-points, so a change in them needn't all be the coupling's."]}, "run_times": {"relaxation_and_ground_state": ["The learned potential PET-MAD, first guess at the structure, which DFT may not use (4 atoms): 18 s on 4 vCPUs (AMD EPYC).", "r²SCAN single point, 4 runs (4 atoms): from 6 s (600 k-points, light settings) to 8 s (600 k-points, spin-polarised, light settings) on 4 vCPUs, summing to 28 s.", "r²SCAN relaxation (4 atoms, 600 k-points, 6 steps): 12 s on 4 vCPUs (AMD EPYC).", "r²SCAN relaxation (4 atoms, 3,456 k-points, 5 steps): 11 s on 16 vCPUs (AMD EPYC).", "r²SCAN single point with band energies, 3 runs (4 atoms, 9×9×9 k-mesh): from 7 s (bands at 11 k-points) to 13 s (bands at 301 k-points) on 4 vCPUs (AMD EPYC), summing to 29 s.", "r²SCAN single point with band energies (4 atoms, 9×9×9 k-mesh, bands at 916 k-points): 8 s on 16 vCPUs (AMD EPYC).", "r²SCAN single point with density of states (4 atoms, 2,025 k-points): 13 s on 4 vCPUs (AMD EPYC).", "r²SCAN+SOC single point with density of states (4 atoms, 2,025 k-points): 14 s on 16 vCPUs (AMD EPYC).", "r²SCAN+SOC single point with band energies (4 atoms, 2,025 k-points, bands at 10 k-points): 11 s on 16 vCPUs (AMD EPYC).", "Together these used 18 vCPU-minutes."]}}